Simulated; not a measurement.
{"material": "amorphous Sb₂₂Te₇₈", "family": "infrared chalcogenide glasses", "design": {"base": "Te", "second": "Sb", "second_percent": 22, "third": null, "third_percent": 0, "fourth": null, "fourth_percent": 0}, "nominal_atomic_percent": {"Sb": 22.0, "Te": 78.0}, "method": "One cell of this glass, which learned potentials quenched from the melt and DFT then relaxed. One cell's values scatter about the glass's. The melts were cooled under a load, which was chosen to bring six trial glasses near their measured densities. So fast a quench leaves more disorder than a real glass has, and the composition may really crystallise or unmix. VASP then calculated the cells in r²SCAN+rVV10 at one k-point, without spin. A cell counts as relaxed if no force is over 0.15 eV/Å. A learned potential proposes how the ions follow a strain or a field, and directions in which it slides are pinned. That can leave one cell's modulus a fifth too high. The moduli are Voigt's averages, an upper bound. Neighbours are counted within 0.4 Å of the sum of their covalent radii but not across four-membered rings, and their means are over the atoms. The mean bond length averages each kind of bond's median. The formation energy is from the elements' crystals and molecules, whose runs had their own cutoff and k-meshes, with no correction. The electrons' responses are plain r²SCAN's. The spectrum is of independent electrons on a finer mesh, with the empty bands raised by HSE06's shift. Tauc's line is fitted where α is 100,000 to 400,000 per cm. The index is at 1550 nm, from that spectrum alone. The index leaves out the defects' absorption, below the Tauc gap or under 0.25 eV in r²SCAN. A nearly gapless cell's index can be a fifth from the others'.", "check_against_measurements": {"summary": "Against measurements on chalcogenide films and glasses, this method's mean error, and its root-mean-square error in a change, were: density 3% low and 4% (32 cases, and 1 with no value); Young's modulus 14% low and 20% (32 cases); index 7% high and 11% (18 cases); dielectric constant κ 4% high and 24% (8 cases, and 2 with no value); Tauc gap 22% low and 29% (27 cases). Over amorphous materials of all sorts, they were 1% high and 2% for 50 bond lengths, and 1% high and 13% for 53 coordination numbers. Between like materials the Tauc gap did no better than predicting no change. There were too few cases to judge dielectric constant κ. No formation energy or thermal conductivity was compared.", "properties": {"density": {"bar": "met", "least_change_taken_as_resolved": "10%"}, "Young's modulus": {"bar": "missed, with an error in a change of 20%, against a bar of 13% and 44% for predicting no change", "least_change_taken_as_resolved": "22%"}, "refractive index": {"bar": "missed, with an error in a change of 11%, against a bar of 3.5% and 22% for predicting no change", "least_change_taken_as_resolved": "13%"}, "mean bond length": {"bar": "missed, with an error in a change of 2.7% among films, against a bar of 2% and 22% for predicting no change", "least_change_taken_as_resolved": "4%"}, "mean coordination number": {"bar": "missed, with an error in a change of 13% (15% among films), against a bar of 10% and 69% for predicting no change", "least_change_taken_as_resolved": "17%"}}, "failed": {"Tauc gap, between like materials": "an error in a change of 29%, against a bar of 9% and 24% for predicting no change"}}, "atoms_in_the_cell": {"Sb": 22, "Te": 78}, "density_g_per_cm3": 5.885, "youngs_modulus_gpa": 21.641, "mean_coordination": 2.44, "mean_bond_length_angstrom": 2.894, "formation_energy_ev_per_atom": 0.051, "bulk_modulus_gpa": 17.341, "shear_modulus_gpa": 8.375, "failures": [], "structure_from_the_learned_potential": {"cubic_cell_side_angstrom": 15.142, "positions_angstrom": {"Sb": [[2.699, 13.224, 10.703], [0.794, 5.709, 8.527], [2.431, 1.753, 8.508], [8.938, 11.213, 10.531], [13.967, 6.521, 6.556], [10.038, 1.428, 1.352], [4.607, 3.559, 1.756], [5.378, 12.557, 8.217], [12.154, 9.292, 9.331], [5.37, 11.589, 13.649], [3.749, 7.136, 6.203], [10.961, 0.205, 12.136], [4.62, 7.506, 0.288], [9.851, 11.612, 2.272], [11.263, 4.569, 10.452], [10.337, 14.898, 4.935], [13.804, 13.824, 2.492], [3.352, 12.647, 2.532], [0.382, 9.978, 2.134], [9.198, 4.303, 6.229], [6.06, 9.659, 2.581], [1.26, 5.101, 14.963]], "Te": [[8.147, 10.568, 4.352], [0.45, 11.706, 11.995], [10.969, 5.178, 4.184], [2.924, 6.257, 2.26], [2.983, 3.887, 10.562], [10.022, 10.457, 7.857], [7.73, 2.588, 4.566], [3.808, 10.567, 4.366], [11.126, 14.235, 0.198], [14.538, 7.652, 0.241], [12.692, 6.191, 12.36], [3.748, 14.271, 13.33], [12.162, 3.272, 14.896], [0.74, 0.395, 1.159], [10.602, 5.636, 0.176], [11.579, 6.725, 8.141], [4.059, 2.861, 6.185], [8.105, 12.583, 13.275], [0.791, 1.387, 12.56], [7.499, 14.953, 12.008], [2.157, 1.5, 3.278], [1.588, 8.993, 12.91], [4.641, 0.254, 9.446], [14.455, 3.694, 1.734], [14.949, 4.255, 12.408], [7.297, 8.818, 9.118], [4.645, 11.049, 10.742], [11.592, 10.196, 13.38], [1.649, 8.952, 8.816], [14.8, 9.257, 6.875], [6.56, 1.176, 6.794], [11.632, 12.385, 4.389], [6.71, 13.676, 5.683], [0.292, 0.048, 10.244], [7.955, 13.551, 9.143], [0.655, 12.348, 3.955], [9.701, 7.866, 4.247], [7.748, 6.784, 6.132], [1.945, 4.919, 5.74], [5.111, 7.394, 10.159], [3.091, 2.834, 14.65], [6.498, 4.907, 0.08], [1.339, 13.113, 14.289], [3.04, 10.061, 0.037], [6.945, 9.014, 13.464], [11.339, 13.557, 8.442], [10.199, 2.884, 12.717], [8.455, 14.597, 2.853], [11.308, 9.103, 1.882], [2.062, 12.16, 7.84], [1.878, 14.576, 6.481], [14.92, 7.692, 10.677], [7.272, 3.17, 10.069], [3.207, 6.491, 13.181], [13.314, 9.287, 3.857], [13.986, 12.555, 8.376], [13.937, 6.314, 2.627], [11.981, 1.533, 3.484], [8.556, 5.601, 10.594], [8.321, 8.619, 0.692], [4.342, 14.862, 4.064], [15.026, 2.31, 5.301], [10.4, 8.491, 11.53], [7.448, 1.634, 14.281], [14.228, 14.887, 6.642], [5.863, 9.924, 6.982], [14.307, 3.467, 9.216], [13.89, 11.67, 0.54], [5.724, 0.782, 1.149], [5.083, 5.522, 8.113], [6.152, 12.214, 1.36], [11.56, 1.021, 9.494], [12.889, 3.393, 6.809], [11.648, 12.128, 11.246], [5.621, 6.401, 4.159], [13.378, 0.253, 13.787], [5.221, 3.171, 12.053], [8.667, 4.776, 1.991]]}}, "structure_relaxed_by_dft": {"cubic_cell_side_angstrom": 15.275, "positions_angstrom": {"Sb": [[2.646, 13.309, 10.952], [0.741, 5.747, 8.568], [2.604, 1.788, 8.727], [9.086, 11.322, 10.721], [14.024, 6.474, 6.554], [10.182, 1.402, 1.394], [4.636, 4.021, 1.967], [5.488, 12.643, 8.441], [12.369, 9.406, 9.31], [5.422, 11.719, 13.769], [3.76, 7.11, 6.202], [11.011, 0.152, 12.151], [4.723, 7.752, 0.169], [9.819, 11.568, 2.231], [11.305, 4.569, 10.487], [10.164, 15.04, 4.905], [13.701, 13.944, 2.525], [3.268, 12.784, 2.626], [0.368, 10.225, 2.39], [9.376, 4.363, 6.461], [6.039, 9.743, 2.679], [1.345, 5.222, 15.074]], "Te": [[8.179, 10.591, 4.406], [0.438, 11.764, 12.28], [11.021, 5.216, 4.309], [2.905, 6.343, 2.171], [3.221, 3.936, 10.723], [10.073, 10.522, 8.024], [8.008, 2.53, 4.827], [3.777, 10.623, 4.357], [11.309, 14.32, 0.235], [14.764, 7.446, 0.159], [12.793, 6.127, 12.396], [3.597, 14.454, 13.433], [12.185, 3.258, 14.895], [0.689, 0.396, 1.216], [10.637, 5.628, 0.051], [11.719, 6.8, 8.186], [4.074, 2.871, 6.177], [8.217, 12.759, 13.488], [0.757, 1.584, 12.77], [7.405, 15.101, 12.3], [2.135, 1.553, 3.368], [1.644, 9.218, 12.915], [4.759, 0.24, 9.598], [14.458, 3.605, 1.556], [15.232, 4.34, 12.391], [7.31, 8.767, 9.198], [4.582, 11.126, 10.86], [11.816, 10.268, 13.468], [1.556, 9.028, 8.687], [14.785, 9.294, 6.74], [6.587, 1.142, 6.993], [11.578, 12.542, 4.345], [6.718, 13.896, 5.79], [0.338, 0.266, 10.391], [8.052, 13.628, 9.459], [0.473, 12.491, 4.125], [9.793, 7.856, 4.451], [7.8, 6.832, 6.205], [1.988, 4.866, 5.694], [5.162, 7.273, 10.158], [3.484, 2.67, 15.022], [6.508, 5.091, 0.086], [1.211, 13.371, 14.688], [3.021, 10.195, 15.193], [6.868, 9.116, 13.534], [11.727, 13.573, 8.425], [10.177, 2.796, 12.651], [8.383, 14.734, 2.72], [11.387, 9.206, 1.729], [2.227, 12.335, 7.791], [2.041, 14.792, 6.587], [15.13, 7.786, 10.611], [7.46, 3.417, 9.978], [3.329, 6.526, 13.308], [13.354, 9.164, 3.78], [14.481, 12.67, 8.561], [14.008, 6.195, 2.57], [12.03, 1.483, 3.599], [8.718, 5.803, 10.797], [8.428, 8.922, 0.565], [4.344, 14.977, 4.13], [15.123, 2.25, 5.308], [10.818, 8.397, 11.65], [7.615, 1.599, 14.539], [14.503, 15.001, 6.833], [5.897, 10.035, 7.189], [14.365, 3.539, 9.299], [14.025, 11.769, 0.595], [5.515, 0.959, 0.95], [5.239, 5.465, 7.991], [6.022, 12.323, 1.407], [11.605, 0.886, 9.494], [12.947, 3.403, 6.859], [11.846, 12.134, 11.279], [5.713, 6.629, 4.135], [13.373, 0.283, 13.899], [5.521, 3.184, 12.011], [8.695, 4.945, 1.919]]}}, "run_times": ["melt and quench on a learned NEP in LAMMPS, and an anneal on PET-MAD-S 1.6, 6 runs (100 atoms): 604 to 1,036 s each on 4 vCPUs (Intel Xeon).", "r²SCAN+rVV10 relaxation in VASP, 6 runs (100 atoms): 1,411 to 2,833 s each on 16 vCPUs (AMD EPYC, Intel Xeon).", "a step, with no result, 4 runs: 147 to 237 s each on 16 vCPUs (AMD EPYC, Intel Xeon).", "r²SCAN+rVV10 elastic constants in VASP, 6 runs (100 atoms): 1,376 to 2,138 s each on 16 vCPUs (AMD EPYC, Intel Xeon).", "HSE06 levels in VASP, 4 runs (100 atoms): 206 to 456 s each on 16 vCPUs (AMD EPYC).", "r²SCAN optical spectrum in VASP, 4 runs (100 atoms): 561 to 1,179 s each on 16 vCPUs (AMD EPYC)."]}